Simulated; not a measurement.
{"formula": "AgPbAsS3", "space_group": "P2_1/c", "property": "point defect", "of": {"defect": "Pb vacancy"}, "method": {"name": "r²SCAN supercell at one k-point, searched from several starting structures in PBEsol, corrected for its size, and set against HSE06's band edges", "program": "VASP 6.6.1, with our DFT code for the band edges and the permittivity, and pydefect 0.10.1 for the correction"}, "notes": ["Charges from +2 to −2 were calculated, in a supercell of 48 atoms whose images lie 9.6 Å apart. There, at one mean-value k-point, away from Γ, VASP relaxed 36 defect structures with PBEsol, and then, with r²SCAN, the best at each charge that the defect held. A relaxation stops, often at its first step in the second functional, once it is predicted to gain under 4 meV more in the first or 8 meV in the second, and that gain is counted. One that runs out of steps may have up to 50 meV left. The size correction (after Kumagai and Oba) uses a static permittivity of 19 to 32 by axis.", "Only the nearest neighbours are listed, so longer bonds may be left out.", "The remaining notes are on the crystal's structure and ground state.", "r²SCAN puts Cu's and Ag's filled d levels too high, so such a compound's gap is typically 0.6 to 1.1 eV too narrow, and can close.", "With spin–orbit coupling a gap in r²SCAN is usually too narrow, so it needn't be nearer the real one than the gap without."], "caution": "Some of these results are doubtful; see the notes after them.", "values": {"host_band_gap_eV": 2.09, "stable_charges": [2, -2], "further_charges_may_be_stable": true, "transition_levels": [{"charges": "+2/-2", "above_valence_band_eV": 0.53, "below_conduction_band_eV": 1.56}], "formation_energy_with_fermi_level_at_valence_band_top_eV": {"+2": 0.07, "0": 1.2, "-2": 2.17}, "formation_energy_with_fermi_level_in_mid_gap_eV": 0.09, "growth_for_these_energies": {"favours_the_defect": "most", "chemical_potentials_from_elements_at_0_K_eV": {"Pb": -1.37}, "in_equilibrium_with": ["elemental S", "solid AgAsS₂ from the Materials Project"]}, "opposite_growth": {"chemical_potentials_from_elements_at_0_K_eV": {"Pb": -1.0}, "in_equilibrium_with": ["solid As₄S₄ from the Materials Project", "solid PbS from the Materials Project", "solid Ag₂AsS₂ from the Materials Project"], "adds_to_formation_energy_eV": 0.37}}, "structure": {"cell": {"a": 6.045, "b": 12.667, "c": 7.417, "beta": 90.12}, "sites": [["Ag", "4e", 0.1931, 0.2367, 0.3909], ["Pb", "4e", 0.2581, 0.5877, 0.3393], ["As", "4e", 0.2729, 0.5937, 0.8488], ["S", "4e", 0.0958, 0.1277, 0.6556], ["S", "4e", 0.2794, 0.0497, 0.1636], ["S", "4e", 0.381, 0.7159, 0.6434]], "relaxed_in": "r²SCAN", "starting_structure": "a measured one from the Crystallography Open Database"}, "ground_state": {"method": "r²SCAN", "program": "our DFT code", "energy_above_hull_meV_per_atom": 0, "magnetic_order": "none"}, "notes_on_the_results": {"notes": ["Aligned by the mean electrostatic potential, HSE06's valence-band top lies 0.37 eV below r²SCAN's, and its conduction-band bottom 0.14 eV above r²SCAN's, whose gap is 1.58 eV with the supercell's settings. These values leave out spin–orbit coupling, which narrows the ground state's gap by 0.20 eV. Unless it is said below, a deep level stays put while those edges move, so its depth changes by that edge's shift.", "The level (+2/−2) is where those two charges cross, but the charge +1 may be stable between them, since its electron might trap itself in so polar a crystal, and no distortion that would trap it was calculated. Whatever that state's energy, the charges +2 and 0 cross 0.56 eV above the valence-band top and 1.52 eV below the conduction-band bottom. The charge of −2 may not be stable at all, since the state at a charge of +1 may lie lower.", "At a charge of −2, its 6 nearest S (at first 2.84 to 3.29 Å away) move by up to 0.3 Å outwards and 0.2 Å inwards. At a charge of +2, one S atom nearby moves 2.6 Å, into the empty site, and then has 2 S at 2.02 to 2.08 Å.", "At a charge of 0 it or the atoms near it can rearrange, but the best such structure that was found misses being stable by 0.08 eV where it comes nearest: one S atom nearby moves 1.0 Å towards the site, and then has 1 S at 2.09 Å and 1 As at 2.33 Å, while one other S atom moves 0.6 Å away from the site.", "The following capture's numbers are only for information, and aren't settled, since one of its two states is never stable. At a charge of −1 the defect can capture an electron from the conduction-band bottom, which frees 1.62 eV. The atoms then move, by 8.7 amu^½ Å in mass-weighted distance, and give 0.33 eV to phonons, so the emission peaks at 1.29 eV. Of that relaxation, 0.12 eV is the correction for the cell's size, mostly for the ions' polarisation beyond it. The motion and its forces are only those within the cell. By the forces that set off that motion, the phonons' mean energy is 19 meV, and so the Huang–Rhys factor is 17. That makes the band 0.19 eV wide at half its height in the cold, and 0.31 eV at 300 K. The two states' parabolas cross 1.3 eV up, which is the classical barrier to capture without light. Any error in HSE06's gap passes into these energies. This capture is at the level (−1/−2), 0.47 eV above the valence-band top and 1.62 eV below the conduction-band bottom. That isn't among the levels above, since the state at a charge of −1 misses being stable by 0.06 eV where it comes nearest. In that state the hole traps itself. 26% of its orbital is on one Ag, with 30% in all on three S and 8% on another Ag, up to 5.4 Å away. The first Ag's 4 bonds to S, of 2.47 to 3.12 Å, change by between −0.06 and +0.28 Å. The Ag moves 0.44 Å relative to those neighbours. Of the atoms that hold it, one Ag and one S close from 3.49 to 2.80 Å.", "At a charge of +2 and 0 at least one starting structure didn't settle, or rearranged the whole cell, and is left out. At a charge of 0 or above, the vacancy's holes can bond the anions around it in many ways. So further starting structures brought those anions together, or moved one towards the empty site. The most promising new structures, if any, were also relaxed in r²SCAN, and count where it finds them clearly lower. A still lower one isn't ruled out.", "These further numbers aren't settled. A state at a charge of +1 isn't counted, since this method can't put a further, loosely held hole on the same footing as the trapped first one. If it is counted, then by r²SCAN's own states, at +2, +1, 0, −1 and −2, without the trapped one, (+2/−2) lies 0.53 eV above the valence-band top, and the metastable (+2/+1) lies 0.89 eV above the valence-band top.", "With the Fermi level at the valence-band top, the formation energy is 1.71 eV at a charge of −1. By these runs that charge is never stable.", "With the Fermi level less than 1.00 eV below the conduction-band bottom its energy is below zero, so it would form until it had pushed the Fermi level back.", "The remaining notes are on the crystal's structure and ground state.", "The ground state's band edges weren't searched for again with spin–orbit coupling, so its gap with that may be too wide."], "on_the_method": {"known_error": "This sort of defect wasn't checked systematically, but donors' levels deeper than 0.1 eV were 0.4 eV from measured ones on average, and anion vacancies' 0.6 eV; formation energies were 0.5 eV off for Schottky and Frenkel pairs, nearly all in halides, and a like calculation of neutral oxygen vacancies was 0.8 eV off."}}, "run_times": {"this_property": ["Our DFT code, r²SCAN single point (24 atoms, 18 k-points): 18 s on 4 vCPUs (Intel Xeon).", "Our DFT code, HSE06 single point with band energies (24 atoms, 18 k-points, bands at 3 k-points): 1.7 min on 32 vCPUs (Intel Xeon).", "Our DFT code, r²SCAN single point with band energies (24 atoms, 32 k-points, bands at 4 k-points): 9 s on 16 vCPUs (Intel Xeon).", "Our DFT code, r²SCAN DFPT Γ-point phonons, permittivity and Born charges with their ground state (24 atoms, 36 k-points, further k-points of its own for the field's response): 3.0 min on 16 vCPUs (Intel Xeon).", "pydefect, finite-size charge corrections, 35 runs: 2 to 4 s each on 4 vCPUs, summing to 1.7 min.", "Its runs, timed or not, include those on the perfect crystal, and any on an element, but not those behind its hull of competing phases."]}}